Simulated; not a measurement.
{"material": "Zn(0001) on NbB(010) (CrB structure)", "family": "metal films on borides", "design": {"metal": "Zn(0001)", "substrate": "NbB(010)"}, "interface": "Zn(0001) on NbB(010) (CrB structure)", "metal_structure": "hcp", "model": "A clean film on a clean face, at 0 K. It is strained to a common cell with at least six of its atoms to a layer, and never to a smaller one or a multiple of that, even where the two lattices match, so it usually meets the face at many different sites. The work of adhesion is the work to part them, or twice the metal's surface energy if that is less. The contact angle follows from it by the Young–Dupré equation.", "method": "r²SCAN+rVV10 with PAW at 450 eV, in the DFT code. The learned potential PET-MAD searched for the face's reconstruction and the film's placing, and DFT relaxed the lowest that it found, with the ceramic's lower half held and the film's outer layers rigid. There is no dipole correction. Each material's crystal and surface energy, and an insulator's band edges, were calculated once beforehand, and aren't among this design's timed runs.", "check_against_measurements": {"summary": "The work of adhesion was compared with published wetting, mostly read at second hand (Samsonov 1973, Passerone 2006 and 2007, and others). Nearly all is of liquid drops, whose works were divided by 0.78, the median ratio of the liquids' measured tensions to the calculated surface energies. On 18 pairs, changes were 1.21 J/m² off, against 1.36 for predicting none. All 18 were calculated to wet fully, though 13 were measured at over 90°, perhaps on oxidised faces. Each value is then twice the metal's surface energy, whatever the substrate. With one disputed pair, Cu on TiB₂, the method is no better than predicting no change. The height is unchecked. Those pairs are all on TiB₂, ZrB₂ and HfB₂, so the other borides are unchecked, as are films of Sb, Bi and compounds.", "properties": {"work of adhesion": {"bar": "missed, with an error in a change of 1.21 J/m² where at most 0.45 was allowed, and 55% of signs right where 80% were needed", "least_change_taken_as_resolved": "1.3 J/m²"}}}, "work_of_adhesion_J_per_m2": 1.15, "work_to_part_J_per_m2": 3.18, "work_to_part_before_sides_relax_J_per_m2": 4.21, "work_to_part_by_PET_MAD_J_per_m2": 2.97, "given_back_as_sides_relax_J_per_m2": {"film": 0.98, "ceramic": 0.05}, "contact_angle_degrees": 0, "metal_surface_energy_J_per_m2": 0.58, "ceramic_surface_energy_mean_of_both_faces_J_per_m2": 3.72, "first_layer_above_highest_ceramic_atom_angstrom": 2.12, "first_layer_to_nearest_ceramic_atom": {"Zn–Nb": {"least_angstrom": 2.64, "mean_angstrom": 2.75, "film_atoms": 14, "film_atoms_near_the_least": 14, "near_means_within_angstrom": 0.35}, "Zn–B": {"least_angstrom": 2.46, "mean_angstrom": 3.21, "film_atoms": 14, "film_atoms_near_the_least": 8, "near_means_within_angstrom": 0.35}}, "in_the_top_angstrom_of_a_cell_of_the_bare_face": "1 Nb and 1 B", "area_angstrom2": 83.3, "film_principal_strains": [0.0226, -0.0191], "angle_as_laid_between_film_shortest_in_plane_bond_and_face_shortest_repeat_degrees": 15.9, "k_mesh": [6, 2, 1], "crystals": ["NbB is indexed in Cmcm, with a = 3.293 Å, b = 8.729 Å, c = 3.163 Å, as DFT relaxed it. It started from the Crystallography Open Database's entry 1511254, which PET-MAD relaxed first."], "structure_relaxed_by_PET_MAD": {"cell_angstrom": [[-3.293, 3.163, 0.0], [-13.172, -12.652, 0.0], [0.0, 0.0, 27.497]], "elements": ["Nb", "Nb", "Nb", "Nb", "Nb", "Nb", "Nb", "Nb", "B", "B", "B", "B", "B", "B", "B", "B", "B", "B", "B", "B", "B", "B", "B", "B", "Nb", "Nb", "Nb", "Nb", "Nb", "Nb", "Nb", "Nb", "Nb", "Nb", "Nb", "Nb", "Nb", "Nb", "Nb", "Nb", "B", "B", "B", "B", "B", "B", "B", "B", "B", "B", "B", "B", "B", "B", "B", "B", "Nb", "Nb", "Nb", "Nb", "Nb", "Nb", "Nb", "Nb", "Zn", "Zn", "Zn", "Zn", "Zn", "Zn", "Zn", "Zn", "Zn", "Zn", "Zn", "Zn", "Zn", "Zn", "Zn", "Zn", "Zn", "Zn", "Zn", "Zn", "Zn", "Zn", "Zn", "Zn", "Zn", "Zn", "Zn", "Zn", "Zn", "Zn", "Zn", "Zn", "Zn", "Zn", "Zn", "Zn", "Zn", "Zn", "Zn", "Zn", "Zn", "Zn", "Zn", "Zn", "Zn", "Zn", "Zn", "Zn", "Zn", "Zn", "Zn", "Zn", "Zn", "Zn", "Zn", "Zn"], "positions_angstrom": [[-9.879, -7.118, 5.5], [-13.172, -7.118, 5.5], [-6.586, -3.955, 5.5], [-9.879, -3.955, 5.5], [-3.293, -0.792, 5.5], [-6.586, -0.792, 5.5], [-13.172, -10.28, 5.5], [-3.293, 2.371, 5.5], [-11.526, -8.698, 6.255], [-14.819, -8.698, 6.255], [-8.233, -5.536, 6.255], [-11.526, -5.536, 6.255], [-4.94, -2.373, 6.255], [-8.233, -2.373, 6.255], [-1.647, 0.79, 6.255], [-4.94, 0.79, 6.255], [-11.526, -7.117, 7.205], [-11.526, -10.28, 7.205], [-8.232, -3.954, 7.205], [-8.232, -7.117, 7.205], [-4.939, -0.791, 7.205], [-4.939, -3.954, 7.205], [-14.818, -10.28, 7.205], [-1.646, -0.791, 7.205], [-9.879, -8.698, 7.985], [-13.172, -8.698, 7.985], [-6.586, -5.535, 7.985], [-9.879, -5.535, 7.985], [-3.293, -2.372, 7.985], [-6.586, -2.372, 7.985], [-13.172, -11.861, 7.985], [-3.293, 0.791, 7.985], [-11.525, -7.116, 9.825], [-11.522, -10.282, 9.835], [-8.234, -3.952, 9.828], [-8.226, -7.108, 9.823], [-4.941, -0.786, 9.82], [-4.95, -3.956, 9.823], [-14.814, -10.281, 9.846], [-1.644, -0.79, 9.834], [-9.883, -8.694, 10.594], [-13.155, -8.701, 10.618], [-6.586, -5.533, 10.619], [-9.868, -5.529, 10.598], [-3.292, -2.372, 10.592], [-6.603, -2.371, 10.59], [-13.166, -11.864, 10.632], [-3.302, 0.791, 10.615], [-9.873, -7.107, 11.546], [-13.165, -7.116, 11.562], [-6.6, -3.961, 11.563], [-9.868, -3.941, 11.566], [-3.297, -0.792, 11.558], [-6.596, -0.79, 11.542], [-13.158, -10.285, 11.589], [-3.296, 2.368, 11.587], [-11.494, -8.683, 12.407], [-14.776, -8.69, 12.384], [-8.239, -5.537, 12.403], [-11.522, -5.514, 12.314], [-4.96, -2.368, 12.306], [-8.22, -2.364, 12.403], [-1.672, 0.77, 12.379], [-4.959, 0.772, 12.402], [-12.994, -6.966, 14.016], [-13.192, -3.883, 14.093], [-14.568, -8.63, 15.216], [-14.853, -5.607, 15.203], [-16.415, -10.194, 13.982], [-16.474, -7.244, 13.989], [-18.028, -11.837, 15.215], [-18.322, -8.878, 15.186], [-19.825, -13.405, 14.092], [-19.912, -10.476, 14.01], [-21.504, -15.15, 15.207], [-22.894, -13.307, 14.024], [-23.161, -16.777, 14.035], [-24.511, -14.925, 15.216], [-13.645, -6.456, 17.284], [-14.423, -3.96, 17.207], [-15.686, -8.266, 17.419], [-16.328, -5.794, 17.323], [-17.501, -10.146, 17.258], [-18.216, -7.556, 17.321], [-19.452, -11.992, 17.344], [-20.09, -9.515, 17.291], [-21.256, -13.696, 17.328], [-21.985, -11.27, 16.524], [-23.146, -15.603, 17.304], [-23.791, -13.079, 17.271], [-11.834, -4.698, 16.455], [-25.793, -14.916, 17.405], [-12.262, -6.146, 19.627], [-12.968, -3.661, 19.627], [-14.144, -7.954, 19.627], [-14.85, -5.469, 19.627], [-16.026, -9.761, 19.627], [-16.732, -7.276, 19.627], [-17.908, -11.569, 19.627], [-18.613, -9.084, 19.627], [-19.79, -13.376, 19.627], [-20.495, -10.891, 19.627], [-21.671, -15.184, 19.627], [-22.377, -12.698, 19.627], [-23.553, -16.991, 19.627], [-24.259, -14.506, 19.627], [-13.752, -6.523, 21.997], [-14.458, -4.038, 21.997], [-15.634, -8.33, 21.997], [-16.34, -5.845, 21.997], [-17.516, -10.138, 21.997], [-18.221, -7.653, 21.997], [-19.397, -11.945, 21.997], [-20.103, -9.46, 21.997], [-21.279, -13.753, 21.997], [-21.985, -11.268, 21.997], [-23.161, -15.56, 21.997], [-23.866, -13.075, 21.997], [-11.87, -4.716, 21.997], [-25.748, -14.882, 21.997]]}, "structure_relaxed_by_DFT": {"cell_angstrom": [[-3.293, 3.163, 0.0], [-13.172, -12.652, 0.0], [0.0, 0.0, 27.497]], "elements": ["Nb", "Nb", "Nb", "Nb", "Nb", "Nb", "Nb", "Nb", "B", "B", "B", "B", "B", "B", "B", "B", "B", "B", "B", "B", "B", "B", "B", "B", "Nb", "Nb", "Nb", "Nb", "Nb", "Nb", "Nb", "Nb", "Nb", "Nb", "Nb", "Nb", "Nb", "Nb", "Nb", "Nb", "B", "B", "B", "B", "B", "B", "B", "B", "B", "B", "B", "B", "B", "B", "B", "B", "Nb", "Nb", "Nb", "Nb", "Nb", "Nb", "Nb", "Nb", "Zn", "Zn", "Zn", "Zn", "Zn", "Zn", "Zn", "Zn", "Zn", "Zn", "Zn", "Zn", "Zn", "Zn", "Zn", "Zn", "Zn", "Zn", "Zn", "Zn", "Zn", "Zn", "Zn", "Zn", "Zn", "Zn", "Zn", "Zn", "Zn", "Zn", "Zn", "Zn", "Zn", "Zn", "Zn", "Zn", "Zn", "Zn", "Zn", "Zn", "Zn", "Zn", "Zn", "Zn", "Zn", "Zn", "Zn", "Zn", "Zn", "Zn", "Zn", "Zn", "Zn", "Zn", "Zn", "Zn"], "positions_angstrom": [[-9.879, -7.118, 5.5], [-13.172, -7.118, 5.5], [-6.586, -3.955, 5.5], [-9.879, -3.955, 5.5], [-3.293, -0.792, 5.5], [-6.586, -0.792, 5.5], [-13.172, -10.28, 5.5], [-3.293, 2.371, 5.5], [-11.526, -8.698, 6.255], [-14.819, -8.698, 6.255], [-8.233, -5.536, 6.255], [-11.526, -5.536, 6.255], [-4.94, -2.373, 6.255], [-8.233, -2.373, 6.255], [-1.647, 0.79, 6.255], [-4.94, 0.79, 6.255], [-11.526, -7.117, 7.205], [-11.526, -10.28, 7.205], [-8.232, -3.954, 7.205], [-8.232, -7.117, 7.205], [-4.939, -0.791, 7.205], [-4.939, -3.954, 7.205], [-14.818, -10.28, 7.205], [-1.646, -0.791, 7.205], [-9.879, -8.698, 7.985], [-13.172, -8.698, 7.985], [-6.586, -5.535, 7.985], [-9.879, -5.535, 7.985], [-3.293, -2.372, 7.985], [-6.586, -2.372, 7.985], [-13.172, -11.861, 7.985], [-3.293, 0.791, 7.985], [-11.523, -7.116, 9.855], [-11.524, -10.281, 9.864], [-8.232, -3.955, 9.845], [-8.223, -7.111, 9.853], [-4.941, -0.788, 9.857], [-4.948, -3.958, 9.851], [-14.816, -10.279, 9.882], [-1.645, -0.789, 9.862], [-9.882, -8.694, 10.613], [-13.158, -8.698, 10.624], [-6.585, -5.535, 10.612], [-9.86, -5.529, 10.608], [-3.291, -2.372, 10.611], [-6.605, -2.376, 10.604], [-13.17, -11.861, 10.657], [-3.301, 0.793, 10.627], [-9.869, -7.108, 11.545], [-13.168, -7.112, 11.565], [-6.606, -3.968, 11.555], [-9.857, -3.938, 11.556], [-3.298, -0.791, 11.565], [-6.597, -0.793, 11.544], [-13.161, -10.276, 11.59], [-3.298, 2.369, 11.59], [-11.502, -8.675, 12.412], [-14.779, -8.676, 12.391], [-8.234, -5.538, 12.405], [-11.505, -5.515, 12.306], [-4.964, -2.387, 12.302], [-8.225, -2.368, 12.401], [-1.676, 0.766, 12.395], [-4.965, 0.78, 12.409], [-12.984, -6.874, 14.031], [-13.154, -3.942, 14.059], [-14.51, -8.512, 15.214], [-14.925, -5.579, 15.194], [-16.345, -10.137, 14.042], [-16.536, -7.278, 14.043], [-18.027, -11.747, 15.196], [-18.378, -8.94, 15.185], [-19.769, -13.436, 14.046], [-19.992, -10.498, 14.038], [-21.518, -15.114, 15.177], [-22.932, -13.301, 14.032], [-23.158, -16.761, 14.029], [-24.566, -14.974, 15.214], [-13.707, -6.497, 17.26], [-14.468, -3.984, 17.225], [-15.714, -8.277, 17.405], [-16.367, -5.817, 17.362], [-17.529, -10.125, 17.304], [-18.258, -7.574, 17.325], [-19.487, -11.946, 17.292], [-20.129, -9.483, 17.289], [-21.29, -13.699, 17.28], [-22.038, -11.238, 17.283], [-23.161, -15.563, 17.316], [-23.843, -13.083, 17.255], [-11.893, -4.654, 17.133], [-25.853, -14.859, 17.386], [-12.286, -6.125, 19.621], [-12.992, -3.64, 19.621], [-14.168, -7.932, 19.621], [-14.874, -5.447, 19.621], [-16.05, -9.74, 19.621], [-16.755, -7.255, 19.621], [-17.932, -11.547, 19.621], [-18.637, -9.062, 19.621], [-19.813, -13.355, 19.621], [-20.519, -10.87, 19.621], [-21.695, -15.162, 19.621], [-22.401, -12.677, 19.621], [-23.577, -16.97, 19.621], [-24.282, -14.484, 19.621], [-13.776, -6.502, 21.992], [-14.482, -4.016, 21.992], [-15.658, -8.309, 21.992], [-16.363, -5.824, 21.992], [-17.539, -10.116, 21.992], [-18.245, -7.631, 21.992], [-19.421, -11.924, 21.992], [-20.127, -9.439, 21.992], [-21.303, -13.731, 21.992], [-22.009, -11.246, 21.992], [-23.185, -15.539, 21.992], [-23.89, -13.054, 21.992], [-11.894, -4.694, 21.992], [-25.772, -14.861, 21.992]]}, "work_of_adhesion_is_capped": "The calculated work to part is larger than the metal's own work of cohesion, so the work of adhesion is the latter. The work to part is the interface's, and a margin of under about 0.1 J/m² doesn't settle which would break first.", "run_times": ["search of a film's placings with PET-MAD (120 atoms): 110 s on 16 vCPUs (AMD EPYC).", "r²SCAN+rVV10 relaxation of a slab, 5 runs (56 to 120 atoms): 82 to 695 s each on 16 vCPUs (AMD EPYC, Intel Xeon)."]}